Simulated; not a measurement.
{"formula": "Au4Sn2Sb", "space_group": "P2_1/m", "property": "orbital make-up of the electronic states", "method": {"name": "r²SCAN, with Löwdin's projections of the states", "program": "our DFT code", "known_error": "In our tests on 61 crystals, our DFT code and VASP agreed within 0.05 eV on a centre and 1 point on a share nine times in ten, but another choice of orbitals often changes a share by 10 to 60% of itself, and typically moves a centre by 0.1 eV, or by 0.3 for an early metal's d and 0.7 for a metal's p."}, "notes": ["Our DFT code projects the states on free atoms' orbitals, made orthogonal by Löwdin's method, and our own script averages over energy, so counts and shares are approximate.", "A shell's centre is the mean energy of the middle 80% of its filled states, over all its element's atoms, and its marks are the means around their 10% and 90% points. Its count includes its share of the bonds, so a formally empty shell has one too.", "Energies are from the Fermi level, and states are counted down to −12 eV, or −17 for Sn 5s, Sn 5p, Sb 5s and Sb 5p. A shell may have gaps between its marks, so its centre is a mean and needn't be a level. Weight in a distant band can pull a mark far out, and the centre too.", "Densities of states are of both spins, and are converged to about 5%, except beside narrow peaks and in dips. Those at the Fermi level are averaged over about 0.1 eV, so beside a steep edge they take in its tail.", "The rest of the states lies in shells that aren't named, such as most elements' outer s, or in no orbital, as between the atoms. Most metals' empty p shells aren't projected on, so their neighbours' counts and shares take in part of that weight.", "These states are calculated without spin–orbit coupling, which would split Au 5d, Sb 5p and Sn 5p."], "values": {"filled_shells": {"Au 5d": {"electrons_per_atom": 9.7, "centre_eV": -4.77, "lower_mark_eV": -6.3, "upper_mark_eV": -3.2}, "Sn 5s": {"electrons_per_atom": 1.7, "centre_eV": -6.98, "lower_mark_eV": -9.7, "upper_mark_eV": -1.8}, "Sn 5p": {"electrons_per_atom": 2.6, "centre_eV": -3.66, "lower_mark_eV": -7.4, "upper_mark_eV": -0.5}, "Sb 5s": {"electrons_per_atom": 1.8, "centre_eV": -9.31, "lower_mark_eV": -11.5, "upper_mark_eV": -3.1}, "Sb 5p": {"electrons_per_atom": 3.2, "centre_eV": -3.52, "lower_mark_eV": -7.5, "upper_mark_eV": -0.6}}, "states_at_the_fermi_level_per_eV_per_atom": 0.42, "mean_states_per_eV_per_atom_in_ranges_from_the_fermi_level": {"−1.5 to 0 eV": 0.37, "−0.3 to 0 eV": 0.42, "0 to 0.3 eV": 0.42, "0 to 1.5 eV": 0.39}, "shares_at_the_fermi_level_percent": {"Sn 5p": 40, "Sb 5p": 19, "Au 5d": 16, "Sn 5s": 5, "Sb 5s": 2, "the rest": 19}, "states_at_the_fermi_level_per_eV_per_atom_of_its_element": {"Au 5d": 0.12, "Sn 5s": 0.067, "Sn 5p": 0.59, "Sb 5s": 0.053, "Sb 5p": 0.58}}, "structure": {"cell": {"a": 6.459, "b": 5.681, "c": 8.69, "beta": 105.89}, "sites": [["Au", "2e", 0.0249, 0.25, 0.3488], ["Au", "2e", 0.7693, 0.25, 0.9378], ["Au", "4f", 0.3612, 0.5032, 0.808], ["Sn", "2e", 0.218, 0.25, 0.0818], ["Sn", "2e", 0.9487, 0.25, 0.6738], ["Sb", "2e", 0.4349, 0.25, 0.5464]], "relaxed_in": "r²SCAN", "starting_structure": "a calculated one from the Alexandria database"}, "ground_state": {"method": "r²SCAN", "program": "our DFT code", "energy_above_hull_meV_per_atom": 68, "magnetic_order": "none"}, "notes_on_the_results": {"notes": ["Within 1.5 eV of the Fermi level the density of states, per eV and atom and averaged over about 0.1 eV, is highest (0.42) at the Fermi level. Within 1.5 eV of the Fermi level it is lowest (0.28) at −1.25 eV."]}, "run_times": {"this_property": ["Our DFT code, r²SCAN single point with density of states (14 atoms, 180 k-points, 1,056-point k-mesh for the density of states): 1.8 min on 16 vCPUs (Intel Xeon)."]}}